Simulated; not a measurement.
{"series": "Cl on the dangling bonds in a stack of HfO₂/SiO₂ on Si(001)", "what_changes": "the site", "about": "These values are gathered from the members' own records, and the series may have further members that aren't given here. A pair of members is compared in the methods that have both. The methods disagree on it if two put it in opposite orders, each by more than any stated margin, and it's otherwise too close to tell if one is within that margin. Signs are counted likewise. A percentage is null where the mean size is within the margin. Agreement between methods doesn't show that they're right.", "quantities": [{"quantity": "the binding energy against the free atoms or radicals, in eV, with the Fermi level at mid-gap in Si", "methods_and_checks": ["Plane-wave PAW DFT, with waves that fade out about a cutoff of 510 eV and end at 561, the one k-point (¼, ¼, ¼) and 0.01 eV of Gaussian smearing. The meta-GGA r²SCAN and the screened hybrid HSE06 each relaxed all the atoms, at a fixed lattice. The learned potential PET-MAD proposed the forms. Each defect is in its lowest held charge, and a group such as OH is whole unless a note says otherwise. A layer's band edges are calculated apart, in the same functional on a k-mesh, and lined up by the potential at its inner atoms. They are the bulk material's, and lack a thin layer's confinement, though a monolayer's are those of the lone sheet. A crystal's have r²SCAN's shift from spin–orbit coupling, which nothing else has, and a glass's lie in the tails of its bands. Against 10 measured activation energies of H₂'s reaction with dangling bonds and of the H's loss, with zero-point terms, HSE06 was 0.35 eV off on average (16% of their size). That missed our marks, but beat predicting no change between like cases. The others' mean misses were: HISS 0.36 eV (17%), r²SCAN 0.39 eV (18%). At the Si and Ge of a channel, its barriers counted from H₂ in the gas were on average 0.33 eV too low (21%), and its energies to free an H atom 0.48 eV too high (18%). Some of the measured barriers count from H₂ dissolved in the oxide, which could move that first error by 0.1 eV (6%) either way. Those are all in Si, SiGe, SiC or SiO₂, and no other material's, passivant's or step's energy was checked. r²SCAN's anharmonic X–H stretches were on average 2.6% from 12 measured ones, some of them on free surfaces. That failed our check, as it did no better between like cases than predicting no change. Against 10 measured levels of dangling bonds at Si and SiC under SiO₂, HSE06 was 0.58 eV off on average (28% of the gap). That failed our check, as it did no better between like cases than predicting no change. On Si its +1/0 levels were on average 0.31 eV too low (28%), and its 0/−1 levels 0.13 eV too high (12%). On SiC those of a C adatom over a second-layer C, which may not be the measured centre, were 2.01 eV too high (62%). Against 46 measured levels of main-group defects in bulk crystals, placed in the middle of such stacks' channels, HSE06 gave a value for 43, and was 0.13 eV off on average (7% of the gap). That missed our marks, but beat predicting no change between like cases. Against 24 measured levels of transition metals placed likewise, HSE06 was 0.18 eV off on average (13% of the gap). That passed our check. Against 9 measured levels in insulators, which are less surely assigned, HSE06 gave a value for 7, and was 0.54 eV off on average (8% of the insulator's calculated gap), mostly too low. That missed our marks, but beat predicting no change between like cases. Against 36 measured valence offsets at insulators, HSE06 was 0.73 eV off on average (36% of their size), mostly too low. That missed our marks, but beat predicting no change between like cases. HSE06's isotropic hyperfine couplings were a median of 22% from 9 measured ones. That missed our marks, but beat predicting no change between like cases. For HfO₂/SiO₂ on Si(001), the HSE06 barrier for holes from Si into amorphous SiO₂, as a mean over its interfaces, is 0.61 eV (14%) under the median of 4 laboratories' measurements. For HfO₂/SiO₂ on Si(001), the HSE06 barrier for holes from amorphous HfO₂ into amorphous SiO₂, as a mean over its interfaces, is 0.54 eV (53%) under the median of 2 laboratories' measurements. For HfO₂/SiO₂ on Si(001), the HSE06 barrier for electrons from the valence edge of Si into amorphous SiO₂, as a mean over its interfaces, is 0.63 eV (15%) under the median of 2 laboratories' measurements. "], "members": [{"member": "a dangling bond on Si, backed by two Si and one O, at H102, 0.6 Å into the Si from interface 1, the upper (001) face of Si under SiO₂", "note": "The stack was built round an H atom at this site, so a larger passivant may have less room than one that was there as the insulator grew.", "HSE06": 3.81, "HISS": 3.87, "r²SCAN": 3.98}, {"member": "a dangling bond on Si, backed by two Si and one O, at H114, 0.5 Å into the Si from interface 4, the lower (001) face of Si under SiO₂", "note": "The stack was built round an H atom at this site, so a larger passivant may have less room than one that was there as the insulator grew.", "HSE06": 4.35, "HISS": 4.39, "r²SCAN": 4.48}], "agreement": {"margin": 0.05, "all methods": {"on_each_member's_sign": {"agree": 2, "disagree": 0}, "on_each_pair's_order": {"agree": 1, "disagree": 0}}, "HISS against HSE06": {"on_each_member's_sign": {"agree": 2, "disagree": 0}, "on_each_pair's_order": {"agree": 1, "disagree": 0}, "mean_difference": 0.05, "mean_absolute_difference_as_percent_of_the_mean_size": 1.2, "mean_absolute_difference_in_changes_between_members_as_percent_of_their_mean_size": 3.7}, "r²SCAN against HSE06": {"on_each_member's_sign": {"agree": 2, "disagree": 0}, "on_each_pair's_order": {"agree": 1, "disagree": 0}, "mean_difference": 0.15, "mean_absolute_difference_as_percent_of_the_mean_size": 3.7, "mean_absolute_difference_in_changes_between_members_as_percent_of_their_mean_size": 7.4}}}, {"quantity": "the energy that passivation takes up, in eV, with atoms exchanged with their elements and the Fermi level at mid-gap in Si", "methods_and_checks": ["Plane-wave PAW DFT, with waves that fade out about a cutoff of 510 eV and end at 561, the one k-point (¼, ¼, ¼) and 0.01 eV of Gaussian smearing. The meta-GGA r²SCAN and the screened hybrid HSE06 each relaxed all the atoms, at a fixed lattice. The learned potential PET-MAD proposed the forms. Each defect is in its lowest held charge, and a group such as OH is whole unless a note says otherwise. A layer's band edges are calculated apart, in the same functional on a k-mesh, and lined up by the potential at its inner atoms. They are the bulk material's, and lack a thin layer's confinement, though a monolayer's are those of the lone sheet. A crystal's have r²SCAN's shift from spin–orbit coupling, which nothing else has, and a glass's lie in the tails of its bands. Against 10 measured activation energies of H₂'s reaction with dangling bonds and of the H's loss, with zero-point terms, HSE06 was 0.35 eV off on average (16% of their size). That missed our marks, but beat predicting no change between like cases. The others' mean misses were: HISS 0.36 eV (17%), r²SCAN 0.39 eV (18%). At the Si and Ge of a channel, its barriers counted from H₂ in the gas were on average 0.33 eV too low (21%), and its energies to free an H atom 0.48 eV too high (18%). Some of the measured barriers count from H₂ dissolved in the oxide, which could move that first error by 0.1 eV (6%) either way. Those are all in Si, SiGe, SiC or SiO₂, and no other material's, passivant's or step's energy was checked. r²SCAN's anharmonic X–H stretches were on average 2.6% from 12 measured ones, some of them on free surfaces. That failed our check, as it did no better between like cases than predicting no change. Against 10 measured levels of dangling bonds at Si and SiC under SiO₂, HSE06 was 0.58 eV off on average (28% of the gap). That failed our check, as it did no better between like cases than predicting no change. On Si its +1/0 levels were on average 0.31 eV too low (28%), and its 0/−1 levels 0.13 eV too high (12%). On SiC those of a C adatom over a second-layer C, which may not be the measured centre, were 2.01 eV too high (62%). Against 46 measured levels of main-group defects in bulk crystals, placed in the middle of such stacks' channels, HSE06 gave a value for 43, and was 0.13 eV off on average (7% of the gap). That missed our marks, but beat predicting no change between like cases. Against 24 measured levels of transition metals placed likewise, HSE06 was 0.18 eV off on average (13% of the gap). That passed our check. Against 9 measured levels in insulators, which are less surely assigned, HSE06 gave a value for 7, and was 0.54 eV off on average (8% of the insulator's calculated gap), mostly too low. That missed our marks, but beat predicting no change between like cases. Against 36 measured valence offsets at insulators, HSE06 was 0.73 eV off on average (36% of their size), mostly too low. That missed our marks, but beat predicting no change between like cases. HSE06's isotropic hyperfine couplings were a median of 22% from 9 measured ones. That missed our marks, but beat predicting no change between like cases. For HfO₂/SiO₂ on Si(001), the HSE06 barrier for holes from Si into amorphous SiO₂, as a mean over its interfaces, is 0.61 eV (14%) under the median of 4 laboratories' measurements. For HfO₂/SiO₂ on Si(001), the HSE06 barrier for holes from amorphous HfO₂ into amorphous SiO₂, as a mean over its interfaces, is 0.54 eV (53%) under the median of 2 laboratories' measurements. For HfO₂/SiO₂ on Si(001), the HSE06 barrier for electrons from the valence edge of Si into amorphous SiO₂, as a mean over its interfaces, is 0.63 eV (15%) under the median of 2 laboratories' measurements. "], "members": [{"member": "a dangling bond on Si, backed by two Si and one O, at H102, 0.6 Å into the Si from interface 1, the upper (001) face of Si under SiO₂", "note": "The stack was built round an H atom at this site, so a larger passivant may have less room than one that was there as the insulator grew.", "HSE06": -2.51, "HISS": -2.67, "r²SCAN": -2.69}, {"member": "a dangling bond on Si, backed by two Si and one O, at H114, 0.5 Å into the Si from interface 4, the lower (001) face of Si under SiO₂", "note": "The stack was built round an H atom at this site, so a larger passivant may have less room than one that was there as the insulator grew.", "HSE06": -3.04, "HISS": -3.19, "r²SCAN": -3.18}], "agreement": {"margin": 0.05, "all methods": {"on_each_member's_sign": {"agree": 2, "disagree": 0}, "on_each_pair's_order": {"agree": 1, "disagree": 0}}, "HISS against HSE06": {"on_each_member's_sign": {"agree": 2, "disagree": 0}, "on_each_pair's_order": {"agree": 1, "disagree": 0}, "mean_difference": -0.155, "mean_absolute_difference_as_percent_of_the_mean_size": 5.6, "mean_absolute_difference_in_changes_between_members_as_percent_of_their_mean_size": 1.9}, "r²SCAN against HSE06": {"on_each_member's_sign": {"agree": 2, "disagree": 0}, "on_each_pair's_order": {"agree": 1, "disagree": 0}, "mean_difference": -0.16, "mean_absolute_difference_as_percent_of_the_mean_size": 5.8, "mean_absolute_difference_in_changes_between_members_as_percent_of_their_mean_size": 7.5}}}]}